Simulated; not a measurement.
{"formula": "Cs2Sn(NH2)6", "space_group": "P-3", "property": "point defect", "of": {"defect": "interstitial Sn"}, "method": {"name": "r²SCAN+rVV10 supercell at one k-point, searched from several starting structures in PBEsol, corrected for its size, and set against HSE06's band edges", "program": "VASP 6.6.1, with our DFT code for the band edges and the permittivity, and pydefect 0.10.1 for the correction"}, "notes": ["Charges from +4 to 0 were calculated, in a supercell of 126 atoms whose images lie 11.9 Å apart. There, at one mean-value k-point, away from Γ, VASP relaxed 19 defect structures with PBEsol, and then, with r²SCAN+rVV10, the best at each charge that the defect held. A relaxation stops, often at its first step in the second functional, once it is predicted to gain under 4 meV more in the first or 8 meV in the second, and that gain is counted. One that runs out of steps may have up to 50 meV left. The size correction (after Kumagai and Oba) uses a static permittivity of 5.7 to 6.5 by axis.", "The remaining notes are on the crystal's structure and ground state.", "The gap in r²SCAN+rVV10 is typically 20 to 30% too narrow, by our tests."], "caution": "Some of these results are doubtful; see the notes after them.", "structure": {"cell": {"a": 6.869, "c": 5.554}, "sites": [["Cs", "2d", "1/3", "2/3", 0.2402], ["Sn", "1a", 0, 0, 0], ["N", "6g", 0.1071, 0.3028, 0.7824], ["H", "6g", 0.0682, 0.2584, 0.6064], ["H", "6g", 0.1269, 0.7226, 0.7853]], "relaxed_in": "r²SCAN+rVV10", "starting_structure": "a calculated one from the Materials Project"}, "values": {"stable_charges": null, "transition_levels": null, "formation_energy_with_fermi_level_at_valence_band_top_eV": null, "formation_energy_with_fermi_level_in_mid_gap_eV": null}, "ground_state": {"method": "r²SCAN+rVV10", "program": "our DFT code", "energy_above_hull_meV_per_atom": 0, "magnetic_order": "none"}, "notes_on_the_results": {"notes": ["The band edges are HSE06's, by our DFT code, 4.2 eV apart. Aligned by the mean electrostatic potential, HSE06's valence-band top lies 0.59 eV below r²SCAN+rVV10's, and its conduction-band bottom 0.28 eV above r²SCAN+rVV10's, whose gap is 3.38 eV with the supercell's settings. These values leave out spin–orbit coupling, which narrows the ground state's gap by 0.03 eV. Unless it is said below, a deep level stays put while those edges move, so its depth changes by that edge's shift.", "The defect's levels aren't settled, since at a charge of +4 and +2 the whole cell rearranged. Started from the same rearrangement, the perfect supercell gains nothing that matters in PBEsol, so the rearrangement is the defect's own, and reaches too far for this cell.", "The study goes on without counting those runs of the defect, so none of the numbers below is settled. The perfect crystal itself may gain by the distortion that one of the defect's states sets off. As the Fermi level rises through the gap, the defect's charge goes from +3 to +2, then +1, then 0. (+3/+2) lies 0.69 eV above the valence-band top and 3.55 eV below the conduction-band bottom. (+2/+1) lies 2.45 eV above the valence-band top and 1.80 eV below the conduction-band bottom. (+1/0) lies 2.77 eV above the valence-band top and 1.48 eV below the conduction-band bottom.", "At a charge of +2, it has 3 N at 2.13 to 2.22 Å, and 2 H atoms have moved 1.6 to 1.7 Å off their sites. At a charge of +1, with one unpaired electron and 72% of the atoms' spin on one Sn, it has 2 N at 2.13 to 2.25 Å and 1 H at 2.57 Å, and one H atom has moved 2.4 Å away from it. At a charge of +3, with one unpaired electron and 52% of the atoms' spin on one N, it has 3 N at 1.98 to 2.24 Å, and one H atom has moved 2.3 Å away from it. At a charge of 0, it has 2 N at 2.16 to 2.32 Å and 1 H at 2.51 Å, and one H atom has moved 2.5 Å away from it.", "Formation energy, not settled: 2.81 eV with the Fermi level in mid-gap (−2.13 eV at the valence-band top and 3.78 eV at the conduction-band bottom), with a chemical potential, counted from the element at 0 K, of −0.09 eV for Sn, in equilibrium with solid Cs₄Sn₂₃ from the Materials Project, solid NH₃ from the Materials Project and solid Cs(NH₃)NH₂ from the Materials Project. By these energies the crystal can't form from H₂ and N₂ at 1000 K and 1 bar (−0.71 eV for H and −1.03 eV for N), so the growth that needs the least of those gases is taken, whether or not it is the best. Where the energy is below zero, the defect would form until it had moved the Fermi level.", "At a charge of +1 the defect can capture a hole from the valence-band top, which frees 2.45 eV. Its luminescence isn't settled, since its levels aren't, so these numbers are only for information. The atoms then move, by 15.4 amu^½ Å in mass-weighted distance, and give 2.16 eV to phonons, so the emission peaks at 0.28 eV. Of that relaxation, 0.29 eV is the correction for the cell's size, mostly for the ions' polarisation beyond it. The motion and its forces are only those within the cell. By the forces that set off that motion, the phonons' mean energy is 25 meV, and so the Huang–Rhys factor is 85. That makes the band 0.55 eV wide at half its height in the cold, and 0.82 eV at 300 K. The two states' parabolas cross 0.01 eV up, which is the classical barrier to capture without light. Any error in HSE06's gap passes into these energies.", "At a charge of +4, +2 and 0 at least one starting structure didn't settle, or rearranged the whole cell, and is left out. No run was made at a negative charge, since the search stops where PBEsol shows no level of the defect's own for more electrons, so such a state isn't ruled out.", "These further numbers aren't settled. States at a charge of +4 and +2 aren't counted, since the whole cell rearranged. If they are counted, then by r²SCAN+rVV10's own states, at +4, +3, +2, +1 and 0, (+4/+3) lies 0.27 eV above the valence-band top, (+3/+2) lies 0.41 eV above the valence-band top and (+2/+1) lies 1.52 eV below the conduction-band bottom. The formation energy in mid-gap is then 2.53 eV, under the conditions of growth that favour the defect most.", "Each charge's spin was chosen at a k-point that splits degenerate levels, and in PBEsol unless another came close there, so a higher one may be the true one. Only its likeliest places were calculated, so a lower one may have been missed. At a charge of +1, +3 and 0 it has pushed one H so far that it may have taken that atom's site, and left that atom as the interstitial. The two may then cost less apart. Only the nearest neighbours are listed, so longer bonds may be left out."], "on_the_method": {"known_error": "This sort of defect wasn't checked systematically, but donors' levels deeper than 0.1 eV were 0.4 eV from measured ones on average, and anion vacancies' 0.6 eV; formation energies were 0.5 eV off for Schottky and Frenkel pairs, nearly all in halides, and a like calculation of neutral oxygen vacancies was 0.8 eV off."}}, "run_times": {"this_property": ["Our DFT code, r²SCAN single point (21 atoms, 4×4×4 k-mesh): 10 s on 4 vCPUs (AMD EPYC).", "Our DFT code, r²SCAN single point (21 atoms, 180 k-points): 7 s on 16 vCPUs (AMD EPYC).", "Our DFT code, r²SCAN single point with band energies (21 atoms, 4×4×4 k-mesh, bands at 62 k-points): 8 s on 16 vCPUs (AMD EPYC).", "Our DFT code, r²SCAN single point with band energies (21 atoms, 4×4×4 k-mesh, bands at 3 k-points): 8 s on 4 vCPUs (AMD EPYC).", "Our DFT code, HSE06 single point (21 atoms, 36 k-points): 24 s on 16 vCPUs (AMD EPYC).", "Our DFT code, r²SCAN single point with band energies (21 atoms, 96 k-points, bands at 4 k-points): 12 s on 4 vCPUs (Intel Xeon).", "Our DFT code, r²SCAN DFPT Γ-point phonons, permittivity and Born charges with their ground state (21 atoms, 4×4×4 k-mesh, further k-points of its own for the field's response): 22 s on 16 vCPUs (AMD EPYC).", "pydefect, finite-size charge corrections, 32 runs: 2 to 3 s each on 4 vCPUs (AMD EPYC), summing to 78 s.", "Its runs, timed or not, include those on the perfect crystal, and any on an element, but not those behind its hull of competing phases."]}}